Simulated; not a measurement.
{"formula": "BiNbO4", "space_group": "Pnna", "property": "the electronic and static permittivities, Born charges and optical vibrations at Γ", "method": {"name": "a repeat of the dielectric response, starting from the crystal as relaxed in r²SCAN", "program": "VASP 6.6.1", "run_in": "r²SCAN", "the_first_calculation_was_run_in": "r²SCAN", "as_run": ["VASP calculated the response to a field from finite fields, and the vibrations at Γ from displacements in r²SCAN, for the crystal as our DFT code relaxed it."], "by_quantity": ["birefringence: r²SCAN, of the electrons alone, at long wavelengths; in size", "refractive index: r²SCAN, of the electrons alone, at long wavelengths"], "the_first_calculation_in_general": "Perturbation theory gives the electronic permittivity and, except in most magnets, the Born charges. Where it can't take the ground state's functional, another stands in. Harmonic vibrations give the ions' part. Against measurements, r²SCAN's electronic permittivity was typically 5% off (HSE06's 2%), at worst 31% high or 66% low, and the top frequency 3%. Across 120 crystals, r²SCAN's static permittivity was typically 4% off below 20, and 21% above. Our DFT code gives the electrons' response and force constants. A repeat uses VASP. Our own scripts take slopes where runs give only forces or Berry phases, impose symmetry and sum rules, find the modes, and apply Gonze and Lee's formulas.", "caveats": ["VASP's response to a field is on a fixed k-mesh, and unlike our DFT code's has no test of its own error."]}, "notes": ["VASP calculated the response to a field from finite fields, and the vibrations at Γ from displacements in r²SCAN, for the crystal as our DFT code relaxed it.", "VASP's response to a field is on a fixed k-mesh, and unlike our DFT code's has no test of its own error. We set its finite fields up to 2.5 times as strong as those from which VASP warns of tunnelling."], "values": {"electronic_permittivity": 5.52, "static_permittivity": 66.3, "refractive_index": 2.351, "birefringence": 0.081, "lowest_optical_vibration_at_Γ_in_cm⁻¹": 20, "highest_vibration_at_Γ_without_the_longitudinal_shift_in_cm⁻¹": 882, "highest_vibration_at_Γ_with_the_longitudinal_shift_in_cm⁻¹": 882}, "structure": {"cell": {"a": 5.71, "b": 11.728, "c": 5.016}, "sites": [["Bi", "4c", 0.25, 0, 0.2183], ["Nb", "4d", 0.6511, 0.25, 0.25], ["O", "8e", 0.0826, 0.0985, 0.914], ["O", "8e", 0.1429, 0.6943, 0.0041]], "relaxed_in": "r²SCAN", "starting_structure": "a measured one from the Crystallography Open Database"}, "notes_on_the_results": {"notes": ["Electronic permittivity ε∞, with the ions held: 5.36 along a, 5.74 along b and 5.48 along c, with a mean of 5.52. Well below the gap and above the vibrations, the mean gives a refractive index of 2.351, and the birefringence is 0.081.", "Born charges in e, as means over directions: Bi +4.46 (principal values +3.93, +4.24 and +5.22), Nb +7.17, O1 −2.88 (principal values −4.76, −2.87 and −1.03), O2 −2.93 (principal values −5.43, −2.13 and −1.24).", "Static permittivity, with the ions free and the cell held: 22.0 along a, 149 along b and 27.9 along c, with a mean of 66.3. VASP's static permittivity is only rough, since a small error in the forces would change it by more than a fifth, but it's compared all the same. Of the 60.8 that the ions add to the mean, 26.0 comes from the vibration at 20 cm⁻¹ (kinetic energy 64% Bi and 35% O) and 17.9 from that at 104 cm⁻¹ (59% O, 28% Bi and 13% Nb). The polar vibrations' mean frequency, weighted by what each adds and taken over inverse squares, is 31 cm⁻¹.", "Optical vibrations at Γ, without the longitudinal shift, run from 20 to 882 cm⁻¹, and number 69. The lowest one's kinetic energy is 64% Bi and 35% O, and the highest one's 97% O. With the field that a long polar wave brings, the polar vibrations reach 788 cm⁻¹ at most, so the highest frequency is still the 882 of one that isn't polar."]}, "run_times": {"this_calculation": ["VASP, r²SCAN finite-field permittivity and Born charges with their ground state (24 atoms, 40 k-points): 5.9 h on 16 vCPUs (AMD EPYC).", "VASP, r²SCAN forces in one displaced cell for Γ phonons, 18 runs (24 atoms, 120 k-points): 13 to 42 min each on 16 vCPUs, summing to 6.5 h.", "Together these used 198 vCPU-hours."]}}